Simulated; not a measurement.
{"formula": "Ta6NbRu", "space_group": "I4/mmm", "property": "Mössbauer parameters", "of": {"nucleus": "99Ru"}, "method": {"name": "r²SCAN", "program": "dft", "known_error": "In our tests its isomer shifts missed 11 measured ones by 0.06 mm/s on average, of a range of 1.9."}, "notes": ["The parameters are for atoms at rest. Velocities are for the γ ray of 89.4 keV. The coupling is eQVzz, for the excited level's tabulated quadrupole moment Q of +231 mb (Stone, IAEA, INDC(NDS)-0833, 2021).", "The isomer shift is against Ru metal, from the density at the nucleus by a straight line that is fitted to the measured shifts of 11 sites. Four of those are complex ions, which we calculated in salts of our own choice. We haven't compared this nucleus's calculated couplings with measured ones.", "Spin–orbit coupling is left out, which can move the gradients at and beside Ta. In our tests it moved some heavy elements' by next to nothing, and Bi's in Bi₂Se₃ by over half."], "structure": {"cell": {"a": 4.586, "c": 13.151}, "sites": [["Ta", "4e", 0, 0, 0.2471], ["Ta", "8g", 0, 0.5, 0.1211], ["Nb", "2a", 0, 0, 0], ["Ru", "2b", 0, 0, 0.5]], "relaxed_in": "r²SCAN", "starting_structure": "a guess, made by putting other elements into another crystal's structure, and relaxing or resizing it with learned potentials"}, "values": {"sites": {"Ru": {"isomer_shift_mm_per_s": 0.02, "quadrupole_coupling_mm_per_s": 0.21, "Vzz_1e21_V_per_m2": 2.68, "asymmetry": 0, "Vzz_axis": "along c"}}}, "ground_state": {"method": "r²SCAN", "program": "dft", "energy_above_hull_meV_per_atom": 7, "magnetic_order": "none"}, "notes_on_the_results": {"notes": ["By Löwdin's projections, Ru's d orbitals hold 7.26 electrons, and dxy + dx²−y² − (dxz + dyz)/2 − dz² is +0.04, with z along the axis of Vzz. These counts move charge from anions to cations, so they compare only between sites with like neighbours, and to about 0.03 electron. A positive imbalance makes Vzz more positive, but uneven p orbitals, which aren't counted, often outweigh it."]}, "run_times": {"this_property": ["r²SCAN single point with electric field gradients (8 atoms, 3,087 k-points): 11 s on 16 vCPUs (AMD EPYC).", "r²SCAN single point with electric field gradients (8 atoms, 1,600 k-points): 22 s on 4 vCPUs (AMD EPYC).", "r²SCAN single point (8 atoms, 800 k-points): 19 s on 4 vCPUs (AMD EPYC).", "Together these used 5.7 vCPU-minutes."]}}